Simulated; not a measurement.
{"material": "amorphous Hf₇₄Si₂₆ oxynitride with 43% N", "nominal_atomic_percent": {"Hf": 27.97, "N": 26.75, "O": 35.46, "Si": 9.83}, "how_its_cells_were_made": "The learned potential PET-MAD-S 1.6 cooled 6 melts of about 100 atoms (starting temperature 4200 to 4500 K) at 93 to 99 K/ps, with its pressure corrected to DFT's, to 45% of their starting temperature, and then to 300 K in a few ps. VASP, in r²SCAN+rVV10 without spin, then relaxed each glass's atoms and volume at 0 K. Springs kept the hot anions from pairing. So fast a quench leaves more disorder than a real glass has, and the composition may really crystallise or unmix.", "cell": "Number 4 of 6. One cell's values scatter about the glass's.", "atoms_in_the_cell": {"Hf": 27, "N": 26, "O": 35, "Si": 10}, "structure": {"method": "A learned potential's quench, last relaxed in r²SCAN+rVV10 by our DFT code.", "cubic_cell_side_angstrom": 10.616, "positions_angstrom": {"Hf": [[5.06, 8.07, 1.4], [8.99, 1.41, 6.19], [10.49, 6.52, 8.14], [0.53, 0.22, 4.25], [4.64, 8.49, 8.38], [3.74, 3.25, 5.01], [6.98, 2.46, 4.33], [0.7, 3.23, 3.69], [0.43, 5.18, 0.84], [9.39, 8.39, 5.45], [6.84, 7.28, 4.15], [3.48, 5.45, 7.41], [5.68, 2.12, 7.2], [4.12, 10.21, 4.36], [5.92, 4.97, 9.62], [2.5, 1.38, 1.72], [7.1, 10.26, 2.96], [8.72, 3.93, 8.84], [9.53, 7.87, 2.19], [6.16, 2.17, 0.68], [8.98, 5.21, 5.22], [7.31, 9.93, 9.7], [9.23, 1.8, 1.78], [2.38, 1.1, 6.95], [1.8, 8.47, 2.64], [7.98, 4.72, 1.87], [0.7, 3.71, 6.91]], "N": [[9.6, 4.99, 7.15], [9.82, 3.9, 2.26], [2.46, 5.58, 0.52], [2.88, 3.48, 6.76], [7.91, 6.12, 8.89], [9.04, 6.19, 0.93], [3.06, 8.2, 1.07], [7.52, 0.52, 0.98], [0.43, 1.48, 2.62], [4.28, 1.24, 0.65], [7.4, 3.82, 10.59], [2.47, 10.5, 3.25], [10.58, 8.95, 3.77], [5.26, 9.39, 10.24], [8.79, 8.52, 10.34], [8.6, 1.01, 3.76], [0.87, 1.99, 5.51], [10.09, 10.27, 6.23], [5.23, 9.27, 2.95], [1.88, 3.16, 0.41], [7.02, 1.28, 6.17], [4.07, 1.27, 5.87], [0.88, 7.42, 9.89], [6.62, 8.54, 8.13], [7.76, 6.77, 6.04], [2.78, 7.87, 4.38]], "O": [[7.67, 9.12, 4.65], [3.72, 7.01, 9.39], [10.37, 4.84, 9.59], [0.66, 7.53, 6.26], [9.65, 2.55, 7.67], [3.77, 5.45, 5.26], [0.42, 4.7, 5.04], [1.6, 0.64, 0.13], [7.15, 2.85, 2.33], [5.22, 7.72, 5.32], [2.19, 9.86, 5.98], [0.22, 9.89, 9.04], [0.21, 9.22, 1.19], [2.67, 3.07, 3.25], [9.12, 6.87, 3.95], [0.69, 6.74, 2.21], [8.5, 0.16, 8.3], [5.51, 6.21, 7.8], [3.16, 7.65, 7.03], [3.92, 4.33, 9.1], [10.01, 2.15, 10.43], [9.38, 8.25, 7.65], [4.8, 3.98, 0.65], [6.65, 3.68, 8.13], [3.67, 10.55, 8.51], [7.29, 5.18, 3.73], [1.56, 5.49, 7.76], [4.96, 6.57, 3.07], [8.69, 3.24, 5.15], [5.65, 3.47, 5.51], [1.4, 2.11, 8.49], [6.44, 6.68, 0.31], [5.63, 1.04, 3.65], [7.49, 8.23, 2.28], [5.88, 1.16, 9.22]], "Si": [[0.99, 2.0, 10.08], [7.06, 6.98, 7.59], [4.13, 6.85, 4.46], [8.05, 6.94, 10.39], [2.1, 8.2, 5.92], [10.56, 8.81, 10.25], [9.75, 9.84, 7.83], [4.54, 0.29, 9.92], [3.23, 4.18, 0.05], [2.49, 7.13, 10.51]]}}, "density": {"method": "The volume that VASP's r²SCAN+rVV10 gave after the learned potential's quench.", "known_error": "It was 4% from the measured density (root mean square) in 45 oxide glasses and dense films.", "g_per_cm3": 8.36}, "thermal_conductivity": {"method": "Calculated by the harmonic theory of Allen and Feldman, in r²SCAN+rVV10 without spin, by our plane-wave PAW DFT code. That relaxed the cell's atoms again at its volume, to 0.003 eV/Å, and found its force constants by perturbation theory, at 500 eV and Γ. They were interpolated to 4×4×4 wavevectors, with the long-ranged forces of the Born charges. A mode's diffusivity sums its couplings to the others by the heat flux, and we gave that sum's delta function a Gaussian's standard deviation of 1.3 meV, which is four spacings of the lower half of the modes. The modes have Bose–Einstein statistics, and the structure is frozen at every temperature. Anharmonicity, the long free paths of sound waves, any electrons' heat and a film's interfaces are left out.", "known_error": "It usually reads low, and it failed its check on films. For about 55 bulk oxide glasses at room temperature, it gave a median 0.8 of the measured value, and 0.65 to 1.1 for eight in ten. About a quarter of those were measured as diffusivities, which we multiplied by our own heat capacities. For 19 oxide and nitride films the median was 0.8 too, but that range was 0.5 to 1.6, and it predicted the changes between one laboratory's films no better than assuming none. In–Zn and In–Ga–Zn oxides read 0.45 to 0.75, and no oxide of Hf or Zr could be checked. Other temperatures are nearly unchecked, and the cold values can be much lower still, as Si₃N₄'s was at 100 K.", "at_300_k_w_per_m_k": 0.703, "along_x_y_and_z_at_300_k_w_per_m_k": [0.751, 0.688, 0.671], "by_temperature_w_per_m_k": {"100 K": 0.325, "150 K": 0.453, "200 K": 0.559, "250 K": 0.641, "300 K": 0.703, "400 K": 0.786, "500 K": 0.835, "600 K": 0.865}}, "dielectric_response": {"method": "Perturbation theory in r²SCAN+rVV10 by our DFT code, on a shifted 2×2×2 mesh, with the ions' part from the harmonic modes at Γ. One soft mode can dominate that part in a cell.", "known_error": "These weren't themselves checked against measurements. In 356 oxide cells both constants were a median 2% above those of a method in VASP, whose static constant erred by about 25% against measured oxides. That one was 1.6 to 1.8 times too high for five of nine films with much La or Zr, and only 0.4 to 0.6 of the four highest measured constants, those of Nb₂O₅, SrTa₂O₆, LaLuO₃ and a bismuth borate.", "electronic_dielectric_constant": 5.13, "static_dielectric_constant": 23.1, "mean_born_charges_e": {"Hf": 4.81, "N": -3.03, "O": -2.45, "Si": 3.48}}, "run_times": ["r²SCAN+rVV10 relaxation, perturbation theory with a field and Allen–Feldman sums in our DFT code (98 atoms): 760 s on 16 vCPUs (AMD EPYC)."]}